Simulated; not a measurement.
{"formula": "KCoVSe3", "space_group": "P2_1/m", "property": "effective masses", "method": {"name": "r²SCAN without spin–orbit coupling or phonons, as the bare bands' conductivity masses, averaged over each edge's carriers at 300 K", "program": "The DFT code and BoltzTraP2 26.3.1"}, "notes": ["A carrier's mass is the harmonic mean over directions.", "The distance to the next band is the least at one k-point, among the states within 0.1 eV of the edge.", "The moments are held in their order, which a real crystal may have lost at 300 K. Another order, even of nearly the same energy, can halve or double a heavy mass.", "Values are capped at 50 mₑ. A heavier mass is only rough, and the interpolation's noise can make it far too light.", "The remaining notes are on the crystal's structure and ground state.", "r²SCAN's large moments can open a gap in a chalcogenide or pnictide of Fe, Co or Ni that is really a metal, as FeSe is, though a real gap may also be over twice as wide.", "r²SCAN can choose the wrong magnetic order, or give one to a crystal that really has none."], "caution": "Some of these results are doubtful; see the notes after them.", "structure": {"cell": {"a": 8.504, "b": 3.769, "c": 9.536, "beta": 113.28}, "sites": [["K", "2e", 0.2358, 0.25, 0.2475], ["Co", "2e", 0.0773, 0.25, 0.6115], ["V", "2e", 0.689, 0.25, 0.1615], ["Se", "2e", 0.1178, 0.25, 0.8662], ["Se", "2e", 0.5272, 0.25, 0.8645], ["Se", "2e", 0.7762, 0.25, 0.4474]], "relaxed_in": "r²SCAN", "starting_structure": "a calculated one from the Alexandria database"}, "values": {"electron_mass_mₑ": 14, "electron_masses_by_direction_mₑ": {"along b": 7.3, "along c": 17, "normal to the bc plane": "over 50"}, "electron_density_of_states_mass_mₑ": 11, "effective_density_of_conduction_states_at_300_K_per_cm3": 9e+20, "distance_to_the_next_conduction_band_of_its_spin_eV": 0.0, "hole_mass_mₑ": 4.1, "hole_masses_by_direction_mₑ": {"along b": 1.5, "at 10° from a": 23, "at 10° from the normal to the ab plane": "over 50"}, "hole_density_of_states_mass_mₑ": 6.9, "effective_density_of_valence_states_at_300_K_per_cm3": 4.6e+20, "distance_to_the_next_valence_band_of_its_spin_eV": 0.1}, "ground_state": {"method": "r²SCAN", "program": "dft", "energy_above_hull_meV_per_atom": 9, "magnetic_order": "antiferromagnetic"}, "notes_on_the_results": {"notes": ["Electrons: 7.30 mₑ along b, 17.2 along c and 75 normal to the bc plane, with a harmonic mean of 14.4. Their density-of-states mass, with all bands and valleys, is 10.9 mₑ. At the edge's own wavevector, the next band of its spin lies 0.13 eV higher. Among the states within 0.1 eV of the edge, that vertical distance falls to zero.", "Holes: 1.47 mₑ along b, 22.7 at 10° from a and 90 at 10° from the normal to the ab plane, with a harmonic mean of 4.08. Their density-of-states mass, with all bands and valleys, is 6.93 mₑ. At the edge's own wavevector, the next band of its spin lies 0.30 eV lower. Among the states within 0.1 eV of the edge, that vertical distance falls to about 0.10 eV.", "The gap of these bands, 0.34 eV, is well under HSE06's, 1.02, but HSE06 can overstate the gaps of such compounds, so either may be the nearer.", "The real crystal may be a metal, without these band edges.", "The magnetic cell is twice as large as the crystal's primitive cell. That folds the bands, so the next band can be the same one, brought from another wavevector.", "A check of the slopes at some points suggests that the interpolation makes the electrons about 11% too heavy."], "on_the_method": {"known_error": "We have no test on magnets or on bands as narrow as its electrons' and holes', whose masses depend strongly on the functional, and whose real carriers often hop as small polarons."}}, "run_times": {"this_property": ["r²SCAN single point with band energies, 6 runs (24 atoms, 192 k-points, spin-polarised): from 91 s (bands at 35 k-points) to 5.3 min (bands at 320 k-points) on 16 vCPUs (Intel Xeon), summing to 21 min.", "BoltzTraP2, band interpolation and Boltzmann transport (24 atoms, 24 bands, 481 irreducible k-points): 7 s on 4 vCPUs (Intel Xeon).", "Together these used 5.6 vCPU-hours."]}}